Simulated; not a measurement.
{"series": "Wet etching by HF, with 3 further water molecules: SiF₂ in a ring of O and SiH₂", "what_changes": "the ring's size", "about": "These values are gathered from the members' own records, and the series may have further members that aren't given here. A pair of members is compared in the methods that have both. The methods disagree on it if two put it in opposite orders, each by more than any stated margin, and it's otherwise too close to tell if one is within that margin. Signs are counted likewise. A percentage is null where the mean size is within the margin. Agreement between methods doesn't show that they're right.", "quantities": [{"quantity": "the free-energy barrier at 25 °C, in kJ/mol, as the largest rise from the separate reactants, their complex or an intermediate", "methods_and_checks": ["Each cluster is a free molecule, whose name gives the bond that breaks after a dash, or as atoms 1 and 2 of its SMILES, and one step's rate isn't a film's etch rate. The functionals' values are def2-TZVPD single points by PySCF 2.15.1, in SMD water unless another continuum is named, on B3LYP-D4's structures, which a learned potential proposed, and with B3LYP-D4's vibrations. Any CCSD(T) is Psi4 1.11's DLPNO, with MP2's correction to the basis limit and ωB97M-V's solvation. The separate reactants are the cluster alone, and the etchant with its waters, each at 1 mol/L but for water, which is pure. Every method's barrier is along the path whose top is the lowest found by ωB97M-V, though it may start from a minimum beside that path, and every method's highest free energy is on that same path, which needn't be the lowest by the other methods. These calculations missed their check against measurements. ωB97M-V's barriers are 13 kJ/mol (17%) off on average for molecules in water, and order 49 of 53 clearly different pairs rightly, but its differences are about as far off as the measured ones are large. Against films' etch rates it's 27 kJ/mol (30%) off for Si, Ge and their compounds, and 44 (54%) too low for metals' oxides. It orders only 24 of 35 clear pairs of films rightly, and wrongly makes nitride faster than silica in dilute HF, and Ge slower than Si in H₂O₂."], "members": [{"member": "SiF₂–O in the ring SiF₂O(SiH₂O)", "note": "Associative. Its record lists a doubt.", "ωB97M-V": 33.0, "PBE0-D3(BJ)": 45.3, "r²SCAN-D4": 35.1, "LC-ωPBE-D3(BJ)": 37.7, "CCSD(T)": 36.7, "ωB97M-V in C-PCM": 35.5}, {"member": "SiF₂–O in the ring SiF₂O(SiH₂O)₂", "note": "Associative.", "ωB97M-V": 40.8, "PBE0-D3(BJ)": 45.2, "r²SCAN-D4": 36.2, "LC-ωPBE-D3(BJ)": 42.8, "ωB97M-V in C-PCM": 49.6}, {"member": "SiF₂–O in the ring SiF₂O(SiH₂O)₃", "note": "Associative.", "ωB97M-V": 42.1, "r²SCAN-D4": 39.8, "LC-ωPBE-D3(BJ)": 47.0}, {"member": "SiF₂–O in the ring SiF₂O(SiH₂O)₄", "note": "Associative.", "ωB97M-V": 42.0, "PBE0-D3(BJ)": 48.8, "r²SCAN-D4": 42.2, "LC-ωPBE-D3(BJ)": 48.8, "ωB97M-V in C-PCM": 47.2}]}, {"quantity": "the path's highest free energy above the separate reactants at 25 °C, in kJ/mol", "methods_and_checks": ["Each cluster is a free molecule, whose name gives the bond that breaks after a dash, or as atoms 1 and 2 of its SMILES, and one step's rate isn't a film's etch rate. The functionals' values are def2-TZVPD single points by PySCF 2.15.1, in SMD water unless another continuum is named, on B3LYP-D4's structures, which a learned potential proposed, and with B3LYP-D4's vibrations. Any CCSD(T) is Psi4 1.11's DLPNO, with MP2's correction to the basis limit and ωB97M-V's solvation. The separate reactants are the cluster alone, and the etchant with its waters, each at 1 mol/L but for water, which is pure. Every method's barrier is along the path whose top is the lowest found by ωB97M-V, though it may start from a minimum beside that path, and every method's highest free energy is on that same path, which needn't be the lowest by the other methods. These calculations missed their check against measurements. ωB97M-V's barriers are 13 kJ/mol (17%) off on average for molecules in water, and order 49 of 53 clearly different pairs rightly, but its differences are about as far off as the measured ones are large. Against films' etch rates it's 27 kJ/mol (30%) off for Si, Ge and their compounds, and 44 (54%) too low for metals' oxides. It orders only 24 of 35 clear pairs of films rightly, and wrongly makes nitride faster than silica in dilute HF, and Ge slower than Si in H₂O₂."], "members": [{"member": "SiF₂–O in the ring SiF₂O(SiH₂O)", "ωB97M-V": 33.0, "PBE0-D3(BJ)": 32.4, "r²SCAN-D4": 30.5, "LC-ωPBE-D3(BJ)": 34.4, "CCSD(T)": 34.6, "ωB97M-V in C-PCM": 35.5}, {"member": "SiF₂–O in the ring SiF₂O(SiH₂O)₂", "ωB97M-V": 40.8, "PBE0-D3(BJ)": 45.2, "r²SCAN-D4": 36.2, "LC-ωPBE-D3(BJ)": 42.8, "ωB97M-V in C-PCM": 49.6}, {"member": "SiF₂–O in the ring SiF₂O(SiH₂O)₃", "ωB97M-V": 42.1, "r²SCAN-D4": 39.8, "LC-ωPBE-D3(BJ)": 47.0}, {"member": "SiF₂–O in the ring SiF₂O(SiH₂O)₄", "ωB97M-V": 42.0, "PBE0-D3(BJ)": 48.8, "r²SCAN-D4": 42.2, "LC-ωPBE-D3(BJ)": 48.8, "ωB97M-V in C-PCM": 47.2}]}, {"quantity": "the free energy of the whole reaction with the neutral reagent, between separate molecules with no explicit water at 25 °C, in kJ/mol", "methods_and_checks": ["Each cluster is a free molecule, whose name gives the bond that breaks after a dash, or as atoms 1 and 2 of its SMILES, and one step's rate isn't a film's etch rate. The functionals' values are def2-TZVPD single points by PySCF 2.15.1, in SMD water unless another continuum is named, on B3LYP-D4's structures, which a learned potential proposed, and with B3LYP-D4's vibrations. Any CCSD(T) is Psi4 1.11's DLPNO, with MP2's correction to the basis limit and ωB97M-V's solvation. The separate reactants are the cluster alone, and the etchant with its waters, each at 1 mol/L but for water, which is pure.", "Against eight measured equilibria, ωB97M-V's net reactions are 28 kJ/mol (109%) too favourable for the four in which HF replaces a borate's OH, and 6 (47%) off on average for the rest.", "Against the NBS tables (Wagman et al., J. Phys. Chem. Ref. Data 11, Suppl. 2, 1982), ωB97M-V in SMD hydrates a lone HF 14 kJ/mol (43%) too weakly, and a water 4 kJ/mol (16%) too strongly, which by itself makes the side with HF too high."], "members": [{"member": "SiF₂–O in the ring SiF₂O(SiH₂O)", "ωB97M-V": -127.2, "PBE0-D3(BJ)": -125.5, "r²SCAN-D4": -133.8, "LC-ωPBE-D3(BJ)": -125.0, "CCSD(T)": -130.4, "ωB97M-V in C-PCM": -126.9}, {"member": "SiF₂–O in the ring SiF₂O(SiH₂O)₂", "ωB97M-V": -10.3, "PBE0-D3(BJ)": -9.9, "r²SCAN-D4": -16.9, "LC-ωPBE-D3(BJ)": -7.0, "CCSD(T)": -9.5, "ωB97M-V in C-PCM": -7.5}, {"member": "SiF₂–O in the ring SiF₂O(SiH₂O)₃", "ωB97M-V": 8.8, "PBE0-D3(BJ)": 12.9, "r²SCAN-D4": 4.7, "LC-ωPBE-D3(BJ)": 14.2, "CCSD(T)": 12.8, "ωB97M-V in C-PCM": 12.9}, {"member": "SiF₂–O in the ring SiF₂O(SiH₂O)₄", "ωB97M-V": 4.1, "PBE0-D3(BJ)": 7.9, "r²SCAN-D4": 0.6, "LC-ωPBE-D3(BJ)": 8.1, "CCSD(T)": 8.0, "ωB97M-V in C-PCM": 9.8}], "agreement": {"margin": 4.0, "all methods": {"on_each_member's_sign": {"agree": 3, "disagree": 0, "too_close_to_tell": 1}, "on_each_pair's_order": {"agree": 5, "disagree": 0, "too_close_to_tell": 1}}, "PBE0-D3(BJ) against ωB97M-V": {"on_each_member's_sign": {"agree": 4, "disagree": 0}, "on_each_pair's_order": {"agree": 6, "disagree": 0}, "mean_difference": 2.5, "mean_absolute_difference_as_percent_of_the_mean_size": 6.6, "mean_absolute_difference_in_changes_between_members_as_percent_of_their_mean_size": 3.1}, "r²SCAN-D4 against ωB97M-V": {"on_each_member's_sign": {"agree": 3, "disagree": 0, "too_close_to_tell": 1}, "on_each_pair's_order": {"agree": 6, "disagree": 0}, "mean_difference": -5.2, "mean_absolute_difference_as_percent_of_the_mean_size": 13.8, "mean_absolute_difference_in_changes_between_members_as_percent_of_their_mean_size": 2.8}, "LC-ωPBE-D3(BJ) against ωB97M-V": {"on_each_member's_sign": {"agree": 4, "disagree": 0}, "on_each_pair's_order": {"agree": 6, "disagree": 0}, "mean_difference": 3.73, "mean_absolute_difference_as_percent_of_the_mean_size": 9.9, "mean_absolute_difference_in_changes_between_members_as_percent_of_their_mean_size": 2.4}, "CCSD(T) against ωB97M-V": {"on_each_member's_sign": {"agree": 4, "disagree": 0}, "on_each_pair's_order": {"agree": 6, "disagree": 0}, "mean_difference": 1.37, "mean_absolute_difference_as_percent_of_the_mean_size": 7.9, "mean_absolute_difference_in_changes_between_members_as_percent_of_their_mean_size": 5.8}, "ωB97M-V in C-PCM against ωB97M-V": {"on_each_member's_sign": {"agree": 4, "disagree": 0}, "on_each_pair's_order": {"agree": 5, "disagree": 0, "too_close_to_tell": 1}, "mean_difference": 3.22, "mean_absolute_difference_as_percent_of_the_mean_size": 8.6, "mean_absolute_difference_in_changes_between_members_as_percent_of_their_mean_size": 4.1}}}]}